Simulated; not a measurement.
{"material": "amorphous Nb₀.₉Mg₀.₁O₂.₃₅ on GaN", "family": "amorphous insulators on GaN and silicon carbide", "design": {"channel": "GaN", "host": "Nb", "guest": "Mg", "share": 0.1, "nitrogen": 0}, "what": "one periodic stack of amorphous Nb₀.₉Mg₀.₁O₂.₃₅ and GaN(0001), with two interfaces", "formula": "Ga120Mg3Nb28H18N120O82", "method": "Quenched from the melt with the learned potential PET-MAD, and partly relaxed in r²SCAN with the channel's inner planes held. The barriers use this stack's line-up, HSE06 edges for the channel, and dielectric-dependent PBE0 edges for the vibrating glass. The channel is two mirrored halves, whose backs are capped with hydrogen and face each other across a gap.", "check_against_measurements": {"summary": "Barriers for holes were compared with 18 photoemission values from three groups, mostly of simple oxides on GaN. A change of insulator within one group's values was 0.63 eV off, against 1.03 eV for predicting no change, but among the metal oxides alone it was hardly better than predicting no change. Barriers for electrons failed the same check (1.6 eV off, no better than no change), and oxynitrides, the interface's own dipole and the other properties are unchecked.", "properties": {"barrier for holes": {"bar": "missed, with an error in a change of 0.63 eV, where 0.5 was allowed and predicting no change gives 1.03", "least_change_taken_as_resolved": "0.65 eV"}}, "failed": {"barrier for electrons": "an error in a change of 1.63 eV, against a bar of 0.50 and 1.60 for predicting no change"}}, "known_limit": "Against 12 measured cases on GaN and SiC, ten of this method's conduction edges were within about 0.8 eV, as often high as low. MgO's was about 3 eV too low, and that of an oxide of Al and Ti 1.5 eV too high. So a change in the barrier for electrons between insulators was no better than predicting none.", "caveats": ["By our own rule, a cell is partly crystallised if its cations' strongest Bragg peak is over half a perfect crystal's. Glassy ones have 0.15 to 0.4 of it, and some lie between.", "The hybrid's gaps of these glasses can miss those of real films by about 2 eV either way. Silica's is 9.9 eV against a measured 8.9 (Afanas'ev and Stesmans, 2000), and MgO's barriers on GaN are 2.3 eV for holes and 0.1 for electrons, against a measured 1.2 and 2.8 (Supardan and colleagues, 2019)."], "quench_ps": 13.8, "partly_crystallised": false, "strongest_bragg_peak_of_the_cations": 0.28, "barriers_ev": {"electrons": 1.464, "holes": 0.844}, "r2scan_gap_at_one_k_point_ev": 2.09, "largest_force_left_ev_angstrom": 0.116, "structure_from_learned_potential": {"lattice_angstrom": [[9.567, 5.524, 0.0], [-9.567, 5.524, 0.0], [0.0, 0.0, 51.888]], "sites_fractional": [["Ga", 0.002, 0.5029, 0.5412], ["Ga", 0.1668, 0.8321, 0.5405], ["Ga", 0.0035, 0.0058, 0.5417], ["Ga", 0.1687, 0.3363, 0.54], ["Ga", 0.3293, 0.665, 0.5402], ["Ga", 0.3354, 0.1692, 0.5382], ["Ga", 0.4974, 0.5038, 0.541], ["Ga", 0.6681, 0.8333, 0.5403], ["Ga", 0.4974, 0.9982, 0.5378], ["Ga", 0.6673, 0.3322, 0.5409], ["Ga", 0.8319, 0.6678, 0.5385], ["Ga", 0.8324, 0.1676, 0.5415], ["N", 0.1646, 0.6661, 0.5274], ["N", 0.3315, 0.9998, 0.5277], ["N", 0.1675, 0.1689, 0.5275], ["N", 0.3321, 0.5014, 0.5272], ["N", 0.4996, 0.8313, 0.5286], ["N", 0.5047, 0.3385, 0.529], ["N", 0.6653, 0.6673, 0.5278], ["N", 0.8349, 0.0024, 0.5293], ["N", 0.6661, 0.1672, 0.528], ["N", 0.8329, 0.4986, 0.5285], ["N", 0.0005, 0.837, 0.5293], ["N", 0.9988, 0.3339, 0.5295], ["Ga", 0.1662, 0.6662, 0.4904], ["Ga", 0.3324, 0.9995, 0.4901], ["Ga", 0.1661, 0.1669, 0.4903], ["Ga", 0.3331, 0.5001, 0.4903], ["Ga", 0.4997, 0.832, 0.4905], ["Ga", 0.5015, 0.335, 0.4908], ["Ga", 0.6659, 0.6664, 0.4904], ["Ga", 0.834, 0.0006, 0.4911], ["Ga", 0.6674, 0.1675, 0.4904], ["Ga", 0.8336, 0.4993, 0.4907], ["Ga", 0.0007, 0.8346, 0.4909], ["Ga", 1.0, 0.3336, 0.4912], ["N", 0.0, 0.5, 0.4783], ["N", 0.1667, 0.8333, 0.4783], ["N", 0.0, 0.0, 0.4783], ["N", 0.1667, 0.3333, 0.4783], ["N", 0.3333, 0.6667, 0.4783], ["N", 0.3333, 0.1667, 0.4783], ["N", 0.5, 0.5, 0.4783], ["N", 0.6667, 0.8333, 0.4783], ["N", 0.5, 0.0, 0.4783], ["N", 0.6667, 0.3333, 0.4783], ["N", 0.8333, 0.6667, 0.4783], ["N", 0.8333, 0.1667, 0.4783], ["Ga", 0.0, 0.5, 0.4406], ["Ga", 0.1667, 0.8333, 0.4406], ["Ga", 0.0, 0.0, 0.4406], ["Ga", 0.1667, 0.3333, 0.4406], ["Ga", 0.3333, 0.6667, 0.4406], ["Ga", 0.3333, 0.1667, 0.4406], ["Ga", 0.5, 0.5, 0.4406], ["Ga", 0.6667, 0.8333, 0.4406], ["Ga", 0.5, 0.0, 0.4406], ["Ga", 0.6667, 0.3333, 0.4406], ["Ga", 0.8333, 0.6667, 0.4406], ["Ga", 0.8333, 0.1667, 0.4406], ["N", 0.1667, 0.6667, 0.4283], ["N", 0.3333, 1.0, 0.4283], ["N", 0.1667, 0.1667, 0.4283], ["N", 0.3333, 0.5, 0.4283], ["N", 0.5, 0.8333, 0.4283], ["N", 0.5, 0.3333, 0.4283], ["N", 0.6667, 0.6667, 0.4283], ["N", 0.8333, 1.0, 0.4283], ["N", 0.6667, 0.1667, 0.4283], ["N", 0.8333, 0.5, 0.4283], ["N", 0.0, 0.8333, 0.4283], ["N", 1.0, 0.3333, 0.4283], ["Ga", 0.1667, 0.6667, 0.3906], ["Ga", 0.3333, 1.0, 0.3906], ["Ga", 0.1667, 0.1667, 0.3906], ["Ga", 0.3333, 0.5, 0.3906], ["Ga", 0.5, 0.8333, 0.3906], ["Ga", 0.5, 0.3333, 0.3906], ["Ga", 0.6667, 0.6667, 0.3906], ["Ga", 0.8333, 1.0, 0.3906], ["Ga", 0.6667, 0.1667, 0.3906], ["Ga", 0.8333, 0.5, 0.3906], ["Ga", 0.0, 0.8333, 0.3906], ["Ga", 1.0, 0.3333, 0.3906], ["N", 0.0, 0.5, 0.3782], ["N", 0.1667, 0.8333, 0.3782], ["N", 0.0, 0.0, 0.3782], ["N", 0.1667, 0.3333, 0.3782], ["N", 0.3333, 0.6667, 0.3782], ["N", 0.3333, 0.1667, 0.3782], ["N", 0.5, 0.5, 0.3782], ["N", 0.6667, 0.8333, 0.3782], ["N", 0.5, 0.0, 0.3782], ["N", 0.6667, 0.3333, 0.3782], ["N", 0.8333, 0.6667, 0.3782], ["N", 0.8333, 0.1667, 0.3782], ["Ga", 0.0, 0.5, 0.3405], ["Ga", 0.1667, 0.8333, 0.3405], ["Ga", 0.0, 0.0, 0.3405], ["Ga", 0.1667, 0.3333, 0.3405], ["Ga", 0.3333, 0.6667, 0.3405], ["Ga", 0.3333, 0.1667, 0.3405], ["Ga", 0.5, 0.5, 0.3405], ["Ga", 0.6667, 0.8333, 0.3405], ["Ga", 0.5, 0.0, 0.3405], ["Ga", 0.6667, 0.3333, 0.3405], ["Ga", 0.8333, 0.6667, 0.3405], ["Ga", 0.8333, 0.1667, 0.3405], ["N", 0.1667, 0.6667, 0.3282], ["N", 0.3333, 1.0, 0.3282], ["N", 0.1667, 0.1667, 0.3282], ["N", 0.3333, 0.5, 0.3282], ["N", 0.5, 0.8333, 0.3282], ["N", 0.5, 0.3333, 0.3282], ["N", 0.6667, 0.6667, 0.3282], ["N", 0.8333, 1.0, 0.3282], ["N", 0.6667, 0.1667, 0.3282], ["N", 0.8333, 0.5, 0.3282], ["N", 0.0, 0.8333, 0.3282], ["N", 1.0, 0.3333, 0.3282], ["H", 0.3333, 1.0, 0.3085], ["H", 0.1667, 0.1667, 0.3085], ["H", 0.3333, 0.5, 0.3085], ["H", 0.5, 0.8333, 0.3085], ["H", 0.6667, 0.6667, 0.3085], ["H", 0.6667, 0.1667, 0.3085], ["H", 0.8333, 0.5, 0.3085], ["H", 0.0, 0.8333, 0.3085], ["H", 1.0, 0.3333, 0.3085], ["Ga", 0.0043, 0.5036, 0.999], ["Ga", 0.1705, 0.8335, 0.9999], ["Ga", 0.0051, 0.0043, 0.9991], ["Ga", 0.1667, 0.3359, 0.9999], ["Ga", 0.3337, 0.6671, 0.9986], ["Ga", 0.3351, 0.1665, 0.0016], ["Ga", 0.4961, 0.4992, 0.9996], ["Ga", 0.6692, 0.8377, 0.0021], ["Ga", 0.5014, 0.0001, 0.0015], ["Ga", 0.6684, 0.3369, 0.0013], ["Ga", 0.8352, 0.6735, 0.9991], ["Ga", 0.8336, 0.1679, 0.0016], ["N", 0.1697, 0.6678, 0.0126], ["N", 0.3342, 0.9994, 0.0132], ["N", 0.1692, 0.1701, 0.0122], ["N", 0.3317, 0.5013, 0.0122], ["N", 0.4991, 0.8323, 0.0124], ["N", 0.5002, 0.3362, 0.0127], ["N", 0.6645, 0.6656, 0.012], ["N", 0.8396, 0.0036, 0.0131], ["N", 0.6682, 0.169, 0.0132], ["N", 0.8368, 0.5062, 0.011], ["N", 0.0042, 0.8375, 0.0116], ["N", 0.0007, 0.3367, 0.0125], ["Ga", 0.1674, 0.6668, 0.0498], ["Ga", 0.333, 0.9993, 0.0504], ["Ga", 0.1665, 0.167, 0.0499], ["Ga", 0.333, 0.5004, 0.0498], ["Ga", 0.499, 0.8324, 0.0501], ["Ga", 0.4999, 0.334, 0.0502], ["Ga", 0.6663, 0.6658, 0.0498], ["Ga", 0.835, 0.0008, 0.0504], ["Ga", 0.667, 0.1669, 0.0505], ["Ga", 0.8348, 0.5015, 0.0495], ["Ga", 0.0009, 0.8342, 0.0496], ["Ga", 0.0007, 0.3345, 0.0499], ["N", 0.0, 0.5, 0.0624], ["N", 0.1667, 0.8333, 0.0624], ["N", 0.0, 0.0, 0.0624], ["N", 0.1667, 0.3333, 0.0624], ["N", 0.3333, 0.6667, 0.0624], ["N", 0.3333, 0.1667, 0.0624], ["N", 0.5, 0.5, 0.0624], ["N", 0.6667, 0.8333, 0.0624], ["N", 0.5, 0.0, 0.0624], ["N", 0.6667, 0.3333, 0.0624], ["N", 0.8333, 0.6667, 0.0624], ["N", 0.8333, 0.1667, 0.0624], ["Ga", 0.0, 0.5, 0.1001], ["Ga", 0.1667, 0.8333, 0.1001], ["Ga", 0.0, 0.0, 0.1001], ["Ga", 0.1667, 0.3333, 0.1001], ["Ga", 0.3333, 0.6667, 0.1001], ["Ga", 0.3333, 0.1667, 0.1001], ["Ga", 0.5, 0.5, 0.1001], ["Ga", 0.6667, 0.8333, 0.1001], ["Ga", 0.5, 0.0, 0.1001], ["Ga", 0.6667, 0.3333, 0.1001], ["Ga", 0.8333, 0.6667, 0.1001], ["Ga", 0.8333, 0.1667, 0.1001], ["N", 0.1667, 0.6667, 0.1124], ["N", 0.3333, 1.0, 0.1124], ["N", 0.1667, 0.1667, 0.1124], ["N", 0.3333, 0.5, 0.1124], ["N", 0.5, 0.8333, 0.1124], ["N", 0.5, 0.3333, 0.1124], ["N", 0.6667, 0.6667, 0.1124], ["N", 0.8333, 1.0, 0.1124], ["N", 0.6667, 0.1667, 0.1124], ["N", 0.8333, 0.5, 0.1124], ["N", 0.0, 0.8333, 0.1124], ["N", 1.0, 0.3333, 0.1124], ["Ga", 0.1667, 0.6667, 0.1502], ["Ga", 0.3333, 1.0, 0.1502], ["Ga", 0.1667, 0.1667, 0.1502], ["Ga", 0.3333, 0.5, 0.1502], ["Ga", 0.5, 0.8333, 0.1502], ["Ga", 0.5, 0.3333, 0.1502], ["Ga", 0.6667, 0.6667, 0.1502], ["Ga", 0.8333, 1.0, 0.1502], ["Ga", 0.6667, 0.1667, 0.1502], ["Ga", 0.8333, 0.5, 0.1502], ["Ga", 0.0, 0.8333, 0.1502], ["Ga", 1.0, 0.3333, 0.1502], ["N", 0.0, 0.5, 0.1625], ["N", 0.1667, 0.8333, 0.1625], ["N", 0.0, 0.0, 0.1625], ["N", 0.1667, 0.3333, 0.1625], ["N", 0.3333, 0.6667, 0.1625], ["N", 0.3333, 0.1667, 0.1625], ["N", 0.5, 0.5, 0.1625], ["N", 0.6667, 0.8333, 0.1625], ["N", 0.5, 0.0, 0.1625], ["N", 0.6667, 0.3333, 0.1625], ["N", 0.8333, 0.6667, 0.1625], ["N", 0.8333, 0.1667, 0.1625], ["Ga", 0.0, 0.5, 0.2002], ["Ga", 0.1667, 0.8333, 0.2002], ["Ga", 0.0, 0.0, 0.2002], ["Ga", 0.1667, 0.3333, 0.2002], ["Ga", 0.3333, 0.6667, 0.2002], ["Ga", 0.3333, 0.1667, 0.2002], ["Ga", 0.5, 0.5, 0.2002], ["Ga", 0.6667, 0.8333, 0.2002], ["Ga", 0.5, 0.0, 0.2002], ["Ga", 0.6667, 0.3333, 0.2002], ["Ga", 0.8333, 0.6667, 0.2002], ["Ga", 0.8333, 0.1667, 0.2002], ["N", 0.1667, 0.6667, 0.2125], ["N", 0.3333, 1.0, 0.2125], ["N", 0.1667, 0.1667, 0.2125], ["N", 0.3333, 0.5, 0.2125], ["N", 0.5, 0.8333, 0.2125], ["N", 0.5, 0.3333, 0.2125], ["N", 0.6667, 0.6667, 0.2125], ["N", 0.8333, 1.0, 0.2125], ["N", 0.6667, 0.1667, 0.2125], ["N", 0.8333, 0.5, 0.2125], ["N", 0.0, 0.8333, 0.2125], ["N", 1.0, 0.3333, 0.2125], ["H", 0.3333, 1.0, 0.2322], ["H", 0.1667, 0.1667, 0.2322], ["H", 0.3333, 0.5, 0.2322], ["H", 0.5, 0.8333, 0.2322], ["H", 0.6667, 0.6667, 0.2322], ["H", 0.6667, 0.1667, 0.2322], ["H", 0.8333, 0.5, 0.2322], ["H", 0.0, 0.8333, 0.2322], ["H", 1.0, 0.3333, 0.2322], ["O", 0.6369, 0.0754, 0.8242], ["O", 0.5081, 0.3165, 0.6767], ["O", 0.2961, 0.6419, 0.5752], ["O", 0.8811, 0.3663, 0.8216], ["O", 0.8751, 0.0928, 0.7996], ["O", 0.0379, 0.6567, 0.9157], ["O", 0.9307, 0.8575, 0.7612], ["Nb", 0.528, 0.1666, 0.9479], ["O", 0.1992, 0.5436, 0.6169], ["Nb", 0.8222, 0.5132, 0.5937], ["O", 0.7385, 0.9178, 0.7484], ["O", 0.7149, 0.49, 0.8292], ["Nb", 0.3483, 0.8707, 0.8856], ["O", 0.7953, 0.8058, 0.6294], ["O", 0.4069, 0.4673, 0.9093], ["O", 0.3328, 0.0191, 0.6705], ["O", 0.4606, 0.3274, 0.7317], ["Nb", 0.7879, 0.826, 0.9431], ["O", 0.4699, 0.5211, 0.5752], ["Nb", 0.6188, 0.5542, 0.8025], ["O", 0.6838, 0.8319, 0.576], ["O", 0.7122, 0.4895, 0.779], ["O", 0.7323, 0.4006, 0.733], ["Mg", 0.6109, 0.0063, 0.8589], ["O", 0.974, 0.2766, 0.914], ["Nb", 0.4272, 0.2068, 0.7021], ["O", 0.1387, 0.1763, 0.9191], ["O", 0.3284, 0.6575, 0.9623], ["O", 0.5179, 0.1341, 0.6229], ["O", 0.4736, 0.0576, 0.8765], ["Nb", 0.6194, 0.4794, 0.747], ["O", 0.5966, 0.7062, 0.9288], ["O", 0.2139, 0.5357, 0.919], ["O", 0.3385, 0.1428, 0.9662], ["O", 0.1814, 0.8177, 0.9646], ["O", 0.2278, 0.125, 0.7001], ["O", 0.9922, 0.6387, 0.6179], ["O", 0.2175, 0.0712, 0.6217], ["O", 0.4901, 0.6693, 0.6184], ["O", 0.8911, 0.6257, 0.8675], ["Nb", 0.9916, 0.1969, 0.9447], ["Nb", 0.3354, 0.0124, 0.636], ["O", 0.1876, 0.3371, 0.5755], ["O", 0.4253, 0.2982, 0.8704], ["O", 0.0017, 0.4641, 0.8709], ["O", 0.6424, 0.4245, 0.9061], ["O", 0.8511, 0.1765, 0.966], ["Mg", 0.8205, 0.9138, 0.7844], ["O", 0.7002, 0.8748, 0.9676], ["O", 0.3322, 0.8204, 0.92], ["O", 0.7116, 0.7406, 0.804], ["O", 0.8076, 0.6405, 0.574], ["O", 0.0361, 0.5288, 0.9639], ["Nb", 0.3336, 0.5061, 0.5995], ["Nb", 0.8292, 0.8403, 0.7333], ["O", 0.533, 0.1217, 0.7148], ["Nb", 0.9944, 0.7654, 0.8913], ["Nb", 0.8812, 0.7008, 0.6442], ["O", 0.8396, 0.2188, 0.7177], ["Nb", 0.5438, 0.2568, 0.8916], ["O", 0.6874, 0.3263, 0.5793], ["O", 0.0374, 0.0473, 0.577], ["O", 0.4507, 0.4678, 0.8248], ["O", 0.3894, 0.1611, 0.9199], ["O", 0.9361, 0.9221, 0.7023], ["O", 0.6256, 0.1799, 0.9186], ["Nb", 0.7808, 0.1852, 0.8038], ["O", 0.9932, 0.5202, 0.5772], ["O", 0.5117, 0.0174, 0.9661], ["O", 0.2904, 0.3429, 0.6174], ["O", 0.5012, 0.006, 0.5739], ["O", 0.0585, 0.8543, 0.6547], ["O", 0.0806, 0.2453, 0.8721], ["O", 0.6956, 0.6442, 0.728], ["O", 0.8355, 0.7226, 0.9648], ["O", 0.8149, 0.6294, 0.6733], ["Nb", 0.4247, 0.4654, 0.8604], ["O", 0.511, 0.5211, 0.7718], ["O", 0.1274, 0.9182, 0.9193], ["O", 0.2771, 0.5043, 0.8666], ["O", 0.3395, 0.1821, 0.5739], ["O", 0.8697, 0.0056, 0.9235], ["Nb", 0.9482, 0.0743, 0.8874], ["O", 0.6979, 0.2956, 0.8666], ["Nb", 0.6359, 0.1185, 0.5956], ["Nb", 0.4054, 0.5638, 0.9374], ["O", 0.1344, 0.8284, 0.7102], ["O", 0.836, 0.7429, 0.9119], ["O", 0.1767, 0.8089, 0.5751], ["O", 0.4501, 0.8133, 0.8681], ["O", 0.286, 0.8322, 0.6237], ["Nb", 0.7051, 0.219, 0.7339], ["O", 0.9916, 0.9389, 0.8778], ["O", 0.6454, 0.3254, 0.9661], ["O", 0.7897, 0.0366, 0.8717], ["O", 0.5875, 0.6112, 0.8689], ["O", 0.0263, 0.0285, 0.9623], ["Nb", 0.1623, 0.6735, 0.9425], ["O", 0.7085, 0.1867, 0.771], ["O", 0.4572, 0.489, 0.9643], ["O", 0.7393, 0.5239, 0.6233], ["O", 0.1482, 0.3225, 0.9639], ["Mg", 0.6444, 0.5984, 0.9031], ["Nb", 0.8275, 0.4477, 0.8487], ["Nb", 0.1067, 0.9351, 0.6904], ["O", 0.7978, 0.1624, 0.5769], ["Nb", 0.1153, 0.4205, 0.888], ["O", 0.1696, 0.8164, 0.8724], ["Nb", 0.169, 0.6814, 0.6002], ["Nb", 0.6595, 0.8209, 0.6107], ["O", 0.6574, 0.9881, 0.6178], ["Nb", 0.2027, 0.1785, 0.5937], ["Nb", 0.2006, 0.0759, 0.937]]}, "structure_after_r2scan": {"lattice_angstrom": [[9.567, 5.524, 0.0], [-9.567, 5.524, 0.0], [0.0, 0.0, 51.888]], "sites_fractional": [["Ga", 0.0019, 0.5019, 0.5412], ["Ga", 0.1673, 0.8312, 0.5405], ["Ga", 0.0039, 0.0051, 0.542], ["Ga", 0.1694, 0.3353, 0.5406], ["Ga", 0.3302, 0.664, 0.5401], ["Ga", 0.3354, 0.1683, 0.5386], ["Ga", 0.4981, 0.503, 0.541], ["Ga", 0.6687, 0.8327, 0.5407], ["Ga", 0.4983, 0.9977, 0.5381], ["Ga", 0.6676, 0.3314, 0.5415], ["Ga", 0.8323, 0.667, 0.5389], ["Ga", 0.8321, 0.1668, 0.5419], ["N", 0.1652, 0.6652, 0.5273], ["N", 0.3323, 0.9994, 0.5278], ["N", 0.1682, 0.1684, 0.5276], ["N", 0.3323, 0.5002, 0.5273], ["N", 0.5006, 0.831, 0.5286], ["N", 0.5047, 0.3373, 0.529], ["N", 0.6661, 0.6669, 0.5279], ["N", 0.8354, 0.002, 0.5293], ["N", 0.6663, 0.1669, 0.5281], ["N", 0.8327, 0.4979, 0.5285], ["N", 0.0009, 0.8362, 0.5293], ["N", 0.9993, 0.3329, 0.5296], ["Ga", 0.1663, 0.6661, 0.4904], ["Ga", 0.3326, 0.9996, 0.4903], ["Ga", 0.1663, 0.167, 0.4905], ["Ga", 0.333, 0.4998, 0.4904], ["Ga", 0.5, 0.8321, 0.4907], ["Ga", 0.5016, 0.3348, 0.491], ["Ga", 0.666, 0.6665, 0.4905], ["Ga", 0.8341, 0.0007, 0.4913], ["Ga", 0.6674, 0.1676, 0.4906], ["Ga", 0.8333, 0.4992, 0.4908], ["Ga", 0.0006, 0.8345, 0.4911], ["Ga", 0.0001, 0.3335, 0.4913], ["N", 0.0, 0.5, 0.4783], ["N", 0.1667, 0.8333, 0.4783], ["N", 0.0, 0.0, 0.4783], ["N", 0.1667, 0.3333, 0.4783], ["N", 0.3333, 0.6667, 0.4783], ["N", 0.3333, 0.1667, 0.4783], ["N", 0.5, 0.5, 0.4783], ["N", 0.6667, 0.8333, 0.4783], ["N", 0.5, 0.0, 0.4783], ["N", 0.6667, 0.3333, 0.4783], ["N", 0.8333, 0.6667, 0.4783], ["N", 0.8333, 0.1667, 0.4783], ["Ga", 0.0, 0.5, 0.4406], ["Ga", 0.1667, 0.8333, 0.4406], ["Ga", 0.0, 0.0, 0.4406], ["Ga", 0.1667, 0.3333, 0.4406], ["Ga", 0.3333, 0.6667, 0.4406], ["Ga", 0.3333, 0.1667, 0.4406], ["Ga", 0.5, 0.5, 0.4406], ["Ga", 0.6667, 0.8333, 0.4406], ["Ga", 0.5, 0.0, 0.4406], ["Ga", 0.6667, 0.3333, 0.4406], ["Ga", 0.8333, 0.6667, 0.4406], ["Ga", 0.8333, 0.1667, 0.4406], ["N", 0.1667, 0.6667, 0.4283], ["N", 0.3333, 1.0, 0.4283], ["N", 0.1667, 0.1667, 0.4283], ["N", 0.3333, 0.5, 0.4283], ["N", 0.5, 0.8333, 0.4283], ["N", 0.5, 0.3333, 0.4283], ["N", 0.6667, 0.6667, 0.4283], ["N", 0.8333, 1.0, 0.4283], ["N", 0.6667, 0.1667, 0.4283], ["N", 0.8333, 0.5, 0.4283], ["N", 0.0, 0.8333, 0.4283], ["N", 1.0, 0.3333, 0.4283], ["Ga", 0.1667, 0.6667, 0.3906], ["Ga", 0.3333, 1.0, 0.3906], ["Ga", 0.1667, 0.1667, 0.3906], ["Ga", 0.3333, 0.5, 0.3906], ["Ga", 0.5, 0.8333, 0.3906], ["Ga", 0.5, 0.3333, 0.3906], ["Ga", 0.6667, 0.6667, 0.3906], ["Ga", 0.8333, 1.0, 0.3906], ["Ga", 0.6667, 0.1667, 0.3906], ["Ga", 0.8333, 0.5, 0.3906], ["Ga", 0.0, 0.8333, 0.3906], ["Ga", 1.0, 0.3333, 0.3906], ["N", 0.0, 0.5, 0.3782], ["N", 0.1667, 0.8333, 0.3782], ["N", 0.0, 0.0, 0.3782], ["N", 0.1667, 0.3333, 0.3782], ["N", 0.3333, 0.6667, 0.3782], ["N", 0.3333, 0.1667, 0.3782], ["N", 0.5, 0.5, 0.3782], ["N", 0.6667, 0.8333, 0.3782], ["N", 0.5, 0.0, 0.3782], ["N", 0.6667, 0.3333, 0.3782], ["N", 0.8333, 0.6667, 0.3782], ["N", 0.8333, 0.1667, 0.3782], ["Ga", 0.0, 0.5, 0.3405], ["Ga", 0.1667, 0.8333, 0.3405], ["Ga", 0.0, 0.0, 0.3405], ["Ga", 0.1667, 0.3333, 0.3405], ["Ga", 0.3333, 0.6667, 0.3405], ["Ga", 0.3333, 0.1667, 0.3405], ["Ga", 0.5, 0.5, 0.3405], ["Ga", 0.6667, 0.8333, 0.3405], ["Ga", 0.5, 0.0, 0.3405], ["Ga", 0.6667, 0.3333, 0.3405], ["Ga", 0.8333, 0.6667, 0.3405], ["Ga", 0.8333, 0.1667, 0.3405], ["N", 0.1667, 0.6667, 0.3282], ["N", 0.3333, 1.0, 0.3282], ["N", 0.1667, 0.1667, 0.3282], ["N", 0.3333, 0.5, 0.3282], ["N", 0.5, 0.8333, 0.3282], ["N", 0.5, 0.3333, 0.3282], ["N", 0.6667, 0.6667, 0.3282], ["N", 0.8333, 1.0, 0.3282], ["N", 0.6667, 0.1667, 0.3282], ["N", 0.8333, 0.5, 0.3282], ["N", 0.0, 0.8333, 0.3282], ["N", 1.0, 0.3333, 0.3282], ["H", 0.3333, 1.0, 0.3085], ["H", 0.1667, 0.1667, 0.3085], ["H", 0.3333, 0.5, 0.3085], ["H", 0.5, 0.8333, 0.3085], ["H", 0.6667, 0.6667, 0.3085], ["H", 0.6667, 0.1667, 0.3085], ["H", 0.8333, 0.5, 0.3085], ["H", 0.0, 0.8333, 0.3085], ["H", 1.0, 0.3333, 0.3085], ["Ga", 0.0013, 0.5012, 0.9995], ["Ga", 0.1683, 0.831, 0.999], ["Ga", 0.0049, 0.0031, 0.9997], ["Ga", 0.1676, 0.336, 0.9992], ["Ga", 0.3309, 0.6649, 0.9986], ["Ga", 0.3348, 0.1654, 0.0004], ["Ga", 0.4949, 0.4964, 0.0008], ["Ga", 0.6664, 0.8349, 0.0019], ["Ga", 0.5, 0.9987, 0.0013], ["Ga", 0.6669, 0.3336, 0.0006], ["Ga", 0.8314, 0.6714, 0.9989], ["Ga", 0.8338, 0.1654, 0.0016], ["N", 0.1675, 0.6667, 0.0125], ["N", 0.3319, 0.9975, 0.0127], ["N", 0.1703, 0.1708, 0.0121], ["N", 0.3301, 0.5004, 0.0126], ["N", 0.4967, 0.8306, 0.0124], ["N", 0.4999, 0.3325, 0.0128], ["N", 0.663, 0.6643, 0.0125], ["N", 0.8378, 0.0002, 0.0131], ["N", 0.6684, 0.1669, 0.013], ["N", 0.8339, 0.5041, 0.011], ["N", 0.0022, 0.8347, 0.0114], ["N", 0.001, 0.335, 0.0123], ["Ga", 0.1673, 0.667, 0.0497], ["Ga", 0.3325, 0.9992, 0.05], ["Ga", 0.1674, 0.1678, 0.0497], ["Ga", 0.3323, 0.5002, 0.0499], ["Ga", 0.4985, 0.8322, 0.05], ["Ga", 0.4997, 0.3331, 0.0501], ["Ga", 0.6663, 0.6659, 0.05], ["Ga", 0.8346, 0.0003, 0.0503], ["Ga", 0.6669, 0.1667, 0.0503], ["Ga", 0.8339, 0.5011, 0.0493], ["Ga", 0.0007, 0.8336, 0.0494], ["Ga", 0.001, 0.3343, 0.0498], ["N", 0.0, 0.5, 0.0624], ["N", 0.1667, 0.8333, 0.0624], ["N", 0.0, 0.0, 0.0624], ["N", 0.1667, 0.3333, 0.0624], ["N", 0.3333, 0.6667, 0.0624], ["N", 0.3333, 0.1667, 0.0624], ["N", 0.5, 0.5, 0.0624], ["N", 0.6667, 0.8333, 0.0624], ["N", 0.5, 0.0, 0.0624], ["N", 0.6667, 0.3333, 0.0624], ["N", 0.8333, 0.6667, 0.0624], ["N", 0.8333, 0.1667, 0.0624], ["Ga", 0.0, 0.5, 0.1001], ["Ga", 0.1667, 0.8333, 0.1001], ["Ga", 0.0, 0.0, 0.1001], ["Ga", 0.1667, 0.3333, 0.1001], ["Ga", 0.3333, 0.6667, 0.1001], ["Ga", 0.3333, 0.1667, 0.1001], ["Ga", 0.5, 0.5, 0.1001], ["Ga", 0.6667, 0.8333, 0.1001], ["Ga", 0.5, 0.0, 0.1001], ["Ga", 0.6667, 0.3333, 0.1001], ["Ga", 0.8333, 0.6667, 0.1001], ["Ga", 0.8333, 0.1667, 0.1001], ["N", 0.1667, 0.6667, 0.1124], ["N", 0.3333, 1.0, 0.1124], ["N", 0.1667, 0.1667, 0.1124], ["N", 0.3333, 0.5, 0.1124], ["N", 0.5, 0.8333, 0.1124], ["N", 0.5, 0.3333, 0.1124], ["N", 0.6667, 0.6667, 0.1124], ["N", 0.8333, 1.0, 0.1124], ["N", 0.6667, 0.1667, 0.1124], ["N", 0.8333, 0.5, 0.1124], ["N", 0.0, 0.8333, 0.1124], ["N", 1.0, 0.3333, 0.1124], ["Ga", 0.1667, 0.6667, 0.1502], ["Ga", 0.3333, 1.0, 0.1502], ["Ga", 0.1667, 0.1667, 0.1502], ["Ga", 0.3333, 0.5, 0.1502], ["Ga", 0.5, 0.8333, 0.1502], ["Ga", 0.5, 0.3333, 0.1502], ["Ga", 0.6667, 0.6667, 0.1502], ["Ga", 0.8333, 1.0, 0.1502], ["Ga", 0.6667, 0.1667, 0.1502], ["Ga", 0.8333, 0.5, 0.1502], ["Ga", 0.0, 0.8333, 0.1502], ["Ga", 1.0, 0.3333, 0.1502], ["N", 0.0, 0.5, 0.1625], ["N", 0.1667, 0.8333, 0.1625], ["N", 0.0, 0.0, 0.1625], ["N", 0.1667, 0.3333, 0.1625], ["N", 0.3333, 0.6667, 0.1625], ["N", 0.3333, 0.1667, 0.1625], ["N", 0.5, 0.5, 0.1625], ["N", 0.6667, 0.8333, 0.1625], ["N", 0.5, 0.0, 0.1625], ["N", 0.6667, 0.3333, 0.1625], ["N", 0.8333, 0.6667, 0.1625], ["N", 0.8333, 0.1667, 0.1625], ["Ga", 0.0, 0.5, 0.2002], ["Ga", 0.1667, 0.8333, 0.2002], ["Ga", 0.0, 0.0, 0.2002], ["Ga", 0.1667, 0.3333, 0.2002], ["Ga", 0.3333, 0.6667, 0.2002], ["Ga", 0.3333, 0.1667, 0.2002], ["Ga", 0.5, 0.5, 0.2002], ["Ga", 0.6667, 0.8333, 0.2002], ["Ga", 0.5, 0.0, 0.2002], ["Ga", 0.6667, 0.3333, 0.2002], ["Ga", 0.8333, 0.6667, 0.2002], ["Ga", 0.8333, 0.1667, 0.2002], ["N", 0.1667, 0.6667, 0.2125], ["N", 0.3333, 1.0, 0.2125], ["N", 0.1667, 0.1667, 0.2125], ["N", 0.3333, 0.5, 0.2125], ["N", 0.5, 0.8333, 0.2125], ["N", 0.5, 0.3333, 0.2125], ["N", 0.6667, 0.6667, 0.2125], ["N", 0.8333, 1.0, 0.2125], ["N", 0.6667, 0.1667, 0.2125], ["N", 0.8333, 0.5, 0.2125], ["N", 0.0, 0.8333, 0.2125], ["N", 1.0, 0.3333, 0.2125], ["H", 0.3333, 1.0, 0.2322], ["H", 0.1667, 0.1667, 0.2322], ["H", 0.3333, 0.5, 0.2322], ["H", 0.5, 0.8333, 0.2322], ["H", 0.6667, 0.6667, 0.2322], ["H", 0.6667, 0.1667, 0.2322], ["H", 0.8333, 0.5, 0.2322], ["H", 0.0, 0.8333, 0.2322], ["H", 1.0, 0.3333, 0.2322], ["O", 0.6292, 0.0417, 0.8227], ["O", 0.5148, 0.2899, 0.6747], ["O", 0.3009, 0.6416, 0.575], ["O", 0.8747, 0.3324, 0.8227], ["O", 0.8817, 0.0708, 0.8017], ["O", 0.016, 0.6339, 0.9164], ["O", 0.9654, 0.8654, 0.7608], ["Nb", 0.5236, 0.1557, 0.947], ["O", 0.1981, 0.5362, 0.616], ["Nb", 0.824, 0.5124, 0.594], ["O", 0.7546, 0.899, 0.7486], ["O", 0.714, 0.4636, 0.8278], ["Nb", 0.3201, 0.8432, 0.8845], ["O", 0.8069, 0.8117, 0.6288], ["O", 0.376, 0.4261, 0.9129], ["O", 0.3399, 0.9998, 0.6709], ["O", 0.5025, 0.3186, 0.7299], ["Nb", 0.7488, 0.7923, 0.9419], ["O", 0.4728, 0.5186, 0.5751], ["Nb", 0.6343, 0.5377, 0.8003], ["O", 0.6859, 0.8301, 0.5762], ["O", 0.7455, 0.4839, 0.7783], ["O", 0.7742, 0.3888, 0.7328], ["Mg", 0.5752, 0.9513, 0.8557], ["O", 0.9601, 0.2384, 0.9133], ["Nb", 0.4521, 0.1886, 0.702], ["O", 0.139, 0.1581, 0.9201], ["O", 0.3115, 0.6419, 0.9628], ["O", 0.5065, 0.12, 0.6224], ["O", 0.4617, 0.0249, 0.8749], ["Nb", 0.6629, 0.4709, 0.7455], ["O", 0.5586, 0.6707, 0.93], ["O", 0.188, 0.5061, 0.9192], ["O", 0.3411, 0.1401, 0.9652], ["O", 0.1715, 0.8131, 0.9633], ["O", 0.2523, 0.098, 0.7056], ["O", 0.9967, 0.6365, 0.6174], ["O", 0.2182, 0.0729, 0.6226], ["O", 0.4959, 0.6677, 0.6184], ["O", 0.8763, 0.5965, 0.8678], ["Nb", 0.9993, 0.1809, 0.9451], ["Nb", 0.3265, 0.9994, 0.6364], ["O", 0.1893, 0.3352, 0.5759], ["O", 0.4163, 0.2668, 0.8682], ["O", 0.9985, 0.4432, 0.871], ["O", 0.599, 0.374, 0.9105], ["O", 0.8623, 0.1657, 0.9666], ["Mg", 0.8414, 0.9006, 0.7846], ["O", 0.6811, 0.8587, 0.9673], ["O", 0.31, 0.7939, 0.9189], ["O", 0.7285, 0.7236, 0.8028], ["O", 0.8114, 0.6414, 0.5744], ["O", 0.0232, 0.5199, 0.9645], ["Nb", 0.339, 0.5053, 0.5998], ["Nb", 0.8598, 0.8394, 0.7331], ["O", 0.5671, 0.1106, 0.7127], ["Nb", 0.9618, 0.7386, 0.8923], ["Nb", 0.8969, 0.7089, 0.6433], ["O", 0.8689, 0.1923, 0.719], ["Nb", 0.5313, 0.2211, 0.8904], ["O", 0.6869, 0.3262, 0.5794], ["O", 0.0401, 0.0453, 0.577], ["O", 0.4601, 0.4535, 0.8214], ["O", 0.3673, 0.1071, 0.9182], ["O", 0.9601, 0.9266, 0.7014], ["O", 0.6143, 0.15, 0.9177], ["Nb", 0.7804, 0.1567, 0.8041], ["O", 0.9933, 0.5172, 0.5769], ["O", 0.5073, 0.0097, 0.966], ["O", 0.298, 0.3431, 0.6174], ["O", 0.5017, 0.0029, 0.5741], ["O", 0.082, 0.8539, 0.653], ["O", 0.0437, 0.2058, 0.871], ["O", 0.7428, 0.6403, 0.7279], ["O", 0.8177, 0.7109, 0.9645], ["O", 0.8363, 0.6452, 0.673], ["Nb", 0.416, 0.4294, 0.8564], ["O", 0.539, 0.503, 0.7685], ["O", 0.0819, 0.888, 0.9203], ["O", 0.2625, 0.4541, 0.8655], ["O", 0.3396, 0.1785, 0.5742], ["O", 0.8583, 0.9765, 0.9253], ["Nb", 0.9113, 0.0423, 0.8881], ["O", 0.6908, 0.2803, 0.8673], ["Nb", 0.6343, 0.1146, 0.5963], ["Nb", 0.3648, 0.5181, 0.9404], ["O", 0.1213, 0.795, 0.7096], ["O", 0.794, 0.6976, 0.9118], ["O", 0.1768, 0.8064, 0.5748], ["O", 0.4011, 0.7689, 0.865], ["O", 0.2883, 0.8249, 0.6228], ["Nb", 0.7347, 0.2022, 0.7333], ["O", 0.9513, 0.9037, 0.8786], ["O", 0.6453, 0.3121, 0.9657], ["O", 0.7477, 0.994, 0.8735], ["O", 0.5666, 0.5694, 0.8702], ["O", 0.0405, 0.037, 0.9641], ["Nb", 0.1465, 0.6588, 0.942], ["O", 0.7219, 0.1642, 0.7701], ["O", 0.4495, 0.4708, 0.9664], ["O", 0.7476, 0.5277, 0.6239], ["O", 0.1596, 0.3318, 0.9623], ["Mg", 0.5966, 0.5464, 0.9062], ["Nb", 0.825, 0.4251, 0.8485], ["Nb", 0.1231, 0.9221, 0.6908], ["O", 0.795, 0.1593, 0.5769], ["Nb", 0.1044, 0.3886, 0.8876], ["O", 0.1434, 0.8067, 0.8739], ["Nb", 0.1713, 0.677, 0.5995], ["Nb", 0.6658, 0.8212, 0.611], ["O", 0.6601, 0.9865, 0.6179], ["Nb", 0.2041, 0.1763, 0.5942], ["Nb", 0.1915, 0.0471, 0.9368]]}, "definitions": "The barrier for holes is the channel's valence edge less the insulator's, and that for electrons is the insulator's conduction edge less the channel's. By our own rule, the glass's valence edge passes over one filled level for every 20 anions, which in oxides usually puts it 0.2 to 0.7 eV under the highest, and with nitrogen can put it further. Its conduction edge passes over up to as many empty levels that are spread over fewer than ten atoms.", "run_times": ["r²SCAN and HSE06 on the channel's crystal (4 atoms): 11 s on 16 vCPUs (Intel Xeon).", "melt, quench and vibrations of the glass with PET-MAD, 6 runs (104 atoms): 1,626 to 1,750 s each on 4 vCPUs (AMD EPYC).", "r²SCAN relaxation of the glass in the DFT code, 6 runs (104 atoms): 154 to 998 s each on 16 vCPUs (AMD EPYC, Intel Xeon).", "levels of the glass in the DFT code, once with HSE06 and twice with dielectric-dependent PBE0, 6 runs (104 atoms): 451 to 1,021 s each on 16 vCPUs (AMD EPYC, Intel Xeon).", "melt and quench of the insulator on the channel with PET-MAD, 10 runs (281 atoms): 823 to 2,126 s each on 16 vCPUs (AMD EPYC, Intel Xeon).", "r²SCAN relaxation of the stack in the DFT code, 10 runs (371 atoms): 437 to 1,902 s each on 16 vCPUs (AMD EPYC, Intel Xeon)."]}